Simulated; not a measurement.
{"formula": "Sr2GeSe2S2", "space_group": "Ama2", "property": "relaxed structure and formation energy", "method": {"name": "r²SCAN+rVV10", "program": "dft", "known_error": "On compounds with a large volume per atom in our tests, it missed measured formation enthalpies by 0.06 eV per atom and volumes by 1.7% on average. Its competing phases and elements may have used any of our builds. Put on one zero, their energies agreed within 0.13 meV per atom in nine of ten, but about one magnetic run in fifty ended in another state."}, "notes": ["A learned potential took the relaxation's first steps, and DFT finished it. No distortion of lower symmetry was looked for, except any that an order of spins or orbitals brings, so the crystal may be unstable against one.", "The hull is built from a list of measured and predicted phases of these elements, in the same method. Most of those were relaxed by a learned potential and then loosely by DFT, which in a few left the potential's cell as it was.", "A label such as Sr1 counts that element's sites, in the structure's order.", "The gap in r²SCAN+rVV10 is typically 20 to 30% too narrow, by our tests."], "structure": {"cell": {"a": 10.034, "b": 10.278, "c": 7.245}, "sites": [["Sr", "4a", 0, 0, 0], ["Sr", "4b", 0.25, 0.1815, 0.4553], ["Ge", "4b", 0.25, 0.2818, 0.9604], ["Se", "8c", 0.0583, 0.2917, 0.1479], ["S", "4b", 0.25, 0.0867, 0.8275], ["S", "4b", 0.25, 0.4295, 0.7341]], "relaxed_in": "r²SCAN+rVV10", "before_relaxation": {"source": "a calculated one, made by putting other elements into a structure from the Materials Project or the Crystallography Open Database and relaxing it with the learned potential PET-OMat", "space_group": "Ama2", "cell": {"a": 10.158, "b": 10.47, "c": 7.315}, "sites": [["Sr", "4a", 0, 0, 0], ["Sr", "4b", 0.25, 0.1793, 0.4535], ["Ge", "4b", 0.25, 0.2826, 0.9587], ["Se", "8c", 0.059, 0.291, 0.1484], ["S", "4b", 0.25, 0.0886, 0.8276], ["S", "4b", 0.25, 0.4289, 0.7319]]}}, "values": {"formation_energy_eV_per_atom": -1.604, "energy_above_hull_meV_per_atom": 0, "cohesive_energy_eV_per_atom": 4.39, "band_gap_eV": 2.59, "gap_is_direct": true, "least_direct_gap_eV": 2.59, "density_g_per_cm3": 4.18, "volume_Å3_per_atom": 26.68, "magnetic_order": "none", "dimensions_of_bonding": 3, "is_polar": true, "nearest_neighbours_Å": {"Ge–S": 2.22, "Ge–Se": 2.36, "Sr–S": 2.87}, "neighbours": {"Sr1": "4 S (2 at 2.94 and 2 at 3.11 Å) and 4 Se (2 at 3.24 and 2 at 3.38 Å) [SrS₄Se₄ triangular dodecahedron]", "Sr2": "3 S (1 at 2.87, 1 at 3.05 and 1 at 3.25 Å) and 4 Se (2 at 3.15 and 2 at 3.40 Å) [distorted SrS₃Se₄ pentagonal bipyramid]", "Ge": "2 S at 2.22 and 2.23 Å and 2 Se at 2.36 Å [GeS₂Se₂ tetrahedron, angles 107 to 113°]", "Se": "1 Ge at 2.36 Å and 4 Sr at 3.15 to 3.40 Å", "S1": "1 Ge at 2.22 Å and 3 Sr (1 at 2.87 and 2 at 2.94 Å)", "S2": "1 Ge at 2.23 Å and 4 Sr (1 at 3.05, 2 at 3.11 and 1 at 3.25 Å)"}, "shortest_distances_of_other_pairs_Å": {"Sr–Ge": 3.73}, "lowest_mixture_of_other_formulas": [{"formula": "Sr2GeS4", "space_group": "P2_1/m", "share_of_atoms": 0.5, "formation_energy_eV_per_atom": -1.655, "structure_is_from": "the Materials Project"}, {"formula": "Sr2GeSe4", "space_group": "Ama2", "share_of_atoms": 0.5, "formation_energy_eV_per_atom": -1.513, "structure_is_from": "the Materials Project"}], "energy_above_that_mixture_meV_per_atom": -20}, "notes_on_the_results": {"notes": ["Through its 4 Se and 4 S, Sr1 shares faces with 2 Sr, edges with 6 Sr and 2 Ge, and corners with 4 Sr and 4 Ge. Through its 4 Se and 3 S, Sr2 shares faces with 2 Sr, edges with 4 Sr and 2 Ge, and corners with 6 Sr and 3 Ge. Through its 2 Se and 2 S, Ge shares edges with 4 Sr, and corners with 7 Sr.", "The formation energy is relative to fcc Sr (ferromagnetic in r²SCAN+rVV10, unlike the real metal; the moments lower that metal by about 8 meV per Sr atom), diamond Ge, trigonal Se and orthorhombic S₈.", "Another structure of this formula, one built by analogy with a form of Ba₂GeSe₂S₂, in space group P2_1/m, lies 8 meV per atom above the crystal.", "No moments survive from a start with parallel spins.", "The band gap is direct, at the zone-boundary point k = (0, 1, 0). The valence bands are as high at Γ, to within 0.01 eV. Here k is in the reciprocal axes of the conventional cell."]}, "run_times": {"relaxation_and_ground_state": ["The learned potential PET-MAD, first guess at the structure, which DFT may not use (14 atoms): 11 s on 4 vCPUs (AMD EPYC).", "r²SCAN+rVV10 single point, 2 runs (14 atoms): 26 s (32 k-points, spin-polarised) and 29 s (108 k-points) on 4 vCPUs (AMD EPYC).", "r²SCAN+rVV10 relaxation (14 atoms, 32 k-points, 6 steps): 13 s on 16 vCPUs (AMD EPYC).", "r²SCAN+rVV10 single point with band energies (14 atoms, 32 k-points, bands at 54 k-points): 14 s on 16 vCPUs (AMD EPYC).", "r²SCAN+rVV10 single point with band energies (14 atoms, 32 k-points, bands at 8 k-points): 24 s on 4 vCPUs (AMD EPYC).", "Together these used 13 vCPU-minutes."]}}